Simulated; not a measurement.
{"formula": "Mg8In2Ga", "space_group": "C2/m", "property": "optical response and colour of a metal", "method": {"name": "r²SCAN", "program": "dft", "known_error": "In our tests on 21 metals, its reflectance near 633 nm missed the measured one by 4 percentage points in the median, but by 19 to 28 in copper, TiN and AuAl₂, and in an earlier test by 38 in VN."}, "notes": ["The spectrum is that of independent particles, without local fields or spin–orbit coupling. The free electrons' damping isn't calculated, but taken as 0.1 eV. The transitions between bands are smeared by 0.1 eV, and their lifetimes, which would smooth peaks and dips, are left out.", "A reflectance is a flat surface's at normal incidence, and the colour is that of its mirror reflection in daylight. They and ε are means over polarisations. The film is free-standing and has that mean ε, and the sunlight is AM1.5G. The sphere is far smaller than the wavelength, and a value for a range is a mean over photon energy.", "The lowest plasmon is taken as the first energy at which ε₁ rises through zero with an ε₂ under 2, or under 5 if that zero is sharp. The strongest peak of energy loss can lie far higher. Over 8 eV ε₁ often grazes zero, so the plasmon can be many eV wide, and another zero could have counted. Its energy hasn't been tested against measurement."], "structure": {"cell": {"a": 15.885, "b": 4.458, "c": 7.021, "beta": 105.87}, "sites": [["Mg", "4i", 0.0908, 0, 0.4471], ["Mg", "4i", 0.1774, 0, 0.9149], ["Mg", "4i", 0.3626, 0, 0.8151], ["Mg", "4i", 0.4571, 0, 0.2635], ["In", "4i", 0.2778, 0, 0.3536], ["Ga", "2a", 0, 0, 0]], "relaxed_in": "r²SCAN", "starting_structure": "a calculated one from the Alexandria database"}, "values": {"unscreened_plasma_energy_of_free_electrons_eV": 6.87, "polarisation_of_plasmon_and_onset": "none, as they are those of the mean ε", "lowest_plasmon_eV": 11.58, "interband_onset_eV": null, "reflectance_percent": {"450 nm": 86, "550 nm": 86, "633 nm": 86, "650 nm": 86}, "permittivity_at_633_nm": {"ε1": -34, "ε2": 17}, "interband_ε2": {"0.5 eV": 128, "0.75 eV": 87, "1 eV": 65, "1.25 eV": 49, "1.5 eV": 35, "2 eV": 16, "3 eV": 4.9, "5 eV": 0.99}, "plasmonic_quality_−ε1/ε2_at_633_nm": 2.0, "colour_CIELAB": {"L*": 94, "a*": 0, "b*": 0, "C*": 0}, "sunlight_absorbed_by_an_opaque_piece_percent": 14, "daylight_through_a_10_nm_film_percent": 17, "width_of_hyperbolic_range_eV": 0.0, "absorption_of_a_small_sphere_in_water_um2_per_um3": {"400 to 700 nm": 5.7, "700 to 1350 nm": 1.5}, "mean_interband_ε2_from_800_to_2500_nm": 68}, "ground_state": {"method": "r²SCAN", "program": "dft", "energy_above_hull_meV_per_atom": 49, "magnetic_order": "none"}, "notes_on_the_results": {"notes": ["With the transitions between bands, the lowest plasmon lies at 11.58 eV, where the mean ε₁ rises through zero and ε₂, with the free electrons' part, is 0.08.", "The mean ε₂ of the transitions between bands is already over 1 at 0.3 eV, the lowest energy that is looked at, so no onset is given. A clear window, in which it stays under 1 just above the plasmon, is looked for only where the plasmon lies under 5 eV.", "At 633 nm, depending on the polarisation, the reflectance runs from 85 to 88%, a contrast of 4 points by the unrounded values.", "The absorption of a small sphere of it in water has no strong, clear peak between 0.5 and 5 eV, but rises to 152 μm² per μm³ by 5 eV. The sphere's plasmon needs ε₁ near −3.5 and a small ε₂."]}, "run_times": {"this_property": ["r²SCAN single point with independent-particle optics (11 atoms, 240 k-points, 120-point k-mesh for the optics, 130 bands, k·p interpolation between the k-points): 97 s on 16 vCPUs (Intel Xeon)."]}}